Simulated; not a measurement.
{"formula": "Ni0.75Fe0.25Ta2O6", "space_group": "P4_2/mnm", "property": "random alloy", "of": {"alloy": "Ni1-xFexTa2O6", "x": 0.25}, "method": {"name": "r²SCAN+U (U = 2.4 eV on Ni and 2.5 eV on Fe) on a special quasirandom cell of 108 atoms, at 0 K and without the entropy of mixing; the gap is HSE06's without spin–orbit coupling, from that cell's highest filled level to its lowest empty one", "program": "The DFT code, and icet 4.0 for the arrangement", "known_error": "In our tests on 44 magnetic insulators of 3d metals, HSE06 missed the measured gap, mostly an edge of absorption, by 0.7 eV on average, and was usually too wide."}, "notes": ["The gap is that of one small arrangement, whose outermost levels may lie on a few atoms, so it can differ in a larger cell.", "In our tests two codes' mixing energies differed by up to 1.3 meV per atom, which here would be 0.06 eV in the interaction parameter.", "r²SCAN+U can choose the wrong magnetic order for an end member, or give one to a crystal that really has none.", "The cell holds only 3 Fe atoms, so it is a rough stand-in for a random alloy.", "The distances are means over each shared site's 6 nearest atoms.", "The formation energy is relative to Ni's fitted energy, Fe's fitted energy, bcc Ta and O₂'s fitted energy."], "values": {"band_gap_eV": 2.58, "mixing_energy_meV_per_atom": 0.5, "interaction_parameter_eV_per_shared_site": 0.025, "formation_energy_eV_per_atom": -2.812, "net_spin_moment_μB_per_atom": null, "mean_sizes_of_spin_moments_in_atomic_spheres_μB": {"Ni": 1.71, "Fe": 3.47}, "density_g_per_cm3": 8.35, "volume_Å3_per_atom": 11.4, "volume_above_vegards_law_percent": 0.0, "mean_nearest_neighbour_distances_Å": {"Ni–O": 2.09, "Fe–O": 2.13}}, "structure": {"cell": {"a": 4.74, "c": 9.136}, "sites": [[{"Ni": 0.75, "Fe": 0.25}, "2a", 0, 0, 0], ["Ta", "4e", 0, 0, 0.3313], ["O", "4f", 0.3103, 0.3103, 0], ["O", "8j", 0.2961, 0.2961, 0.3241]], "relaxed_in": "r²SCAN+U", "starting_structure": "one between the relaxed NiTa2O6 and FeTa2O6, both begun in the structure of NiTa2O6, which is a measured one from the Crystallography Open Database"}, "ground_state": {"method": "r²SCAN+U", "program": "dft", "energy_above_hull_meV_per_atom": 1}, "notes_on_the_results": {"notes": ["The cell's spins were started in the antiferromagnetic order that was found for NiTa2O6, with its ions' orbitals filled as in the end members. No other start was tried, so a lower state may exist, and a real alloy's spins may be disordered. The mixing energy is taken from each end member's own lowest state, which for FeTa2O6 is antiferromagnetic.", "The cell's net moment of 0.02 μB per atom doesn't count as a value, since it depends on how this one arrangement shares the atoms between the two directions of spin.", "The structure is the supercell's average, in NiTa2O6's symmetry, and the atoms lie up to 0.06 Å from its sites. A learned potential took the relaxation's first steps, and DFT finished it."]}, "run_times": {"this_property": ["r²SCAN+U single point, 9 runs: from 7 s (18 atoms, 75 k-points, light settings) to 1.9 min (18 atoms, 192 k-points, spin-polarised) on 4 vCPUs, summing to 4.7 min.", "r²SCAN+U single point (36 atoms, 32 k-points, spin-polarised, light settings): 9 s on 16 vCPUs (AMD EPYC).", "r²SCAN+U single point (36 atoms, 96 k-points, spin-polarised): 4 s on one H100 GPU.", "r²SCAN+U relaxation (18 atoms, 75 k-points, spin-polarised, 5 steps): 24 s on 4 vCPUs (Intel Xeon Platinum 8259CL).", "r²SCAN+U single point with band energies, 2 runs (36 atoms, 96 k-points, spin-polarised): 5 s (bands at 15 k-points) and 6 s (bands at 54 k-points) on one H100 GPU.", "r²SCAN+U single point with band energies (36 atoms, 24 k-points, bands at 13 k-points, spin-polarised): 29 s on 16 vCPUs (AMD EPYC).", "r²SCAN+U+SOC single point with band energies (36 atoms, 24 k-points, bands at 13 k-points): 19 s on one H100 GPU.", "The learned potential PET-OMat, first guess at the structure, which DFT may not use (18 atoms): 10 s on 4 vCPUs (AMD EPYC).", "r²SCAN+U single point, 11 runs: from 7 s (18 atoms, 75 k-points, light settings) to 32 s (36 atoms, 32 k-points, spin-polarised, light settings) on 4 vCPUs (AMD EPYC), summing to 3.1 min.", "r²SCAN+U single point, 5 runs (spin-polarised): from 14 s (36 atoms, 32 k-points, light settings) to 9.3 min (108 atoms, 45 k-points) on 16 vCPUs (AMD EPYC), summing to 11 min.", "r²SCAN+U search for the lowest filling of the orbitals, 2 runs (spin-polarised, light settings): 34 s (36 atoms, 12 k-points) and 40 s (18 atoms, 18 k-points) on 4 vCPUs (AMD EPYC).", "r²SCAN+U relaxation, 2 runs (spin-polarised): 14 s (18 atoms, 75 k-points, 6 steps) and 4.2 min (108 atoms, 12 k-points, 5 steps) on 16 vCPUs (AMD EPYC).", "r²SCAN+U single point with band energies, 5 runs (spin-polarised): from 59 s (36 atoms, 96 k-points, bands at 29 k-points) to 31 min (108 atoms, 45 k-points, bands at 55 k-points) on 16 vCPUs (AMD EPYC), summing to 73 min.", "The learned potential PET-OMat, relaxations of the shaken end members, with the choice of their supercell (108 atoms): 78 s on 4 vCPUs (AMD EPYC).", "icet and the learned potential PET-OMat, search for a special quasirandom structure, and its relaxation to start DFT from (108 atoms): 36 s on 4 vCPUs (AMD EPYC).", "HSE06 single point with band energies (108 atoms, 8 k-points, bands at 3 k-points, spin-polarised): 11 min on 32 vCPUs (AMD EPYC).", "Together these used 31 vCPU-hours and 34 s of an H100.", "Of these, the runs added for a random alloy's supercell (methods run: r²SCAN+U, a learned potential, HSE06) used 30 vCPU-hours and 15 s of an H100.", "A calculation may also rest on runs that weren't added for it.", "Its runs, timed or not, include those on its pure end members."]}}